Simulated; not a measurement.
{"formula": "Ga2GeO5", "space_group": "Cmcm", "property": "point defect", "of": {"defect": "Ga on Ge's site"}, "method": {"name": "r²SCAN supercell at one k-point, searched from several starting structures in PBEsol, corrected for its size, and set against HSE06's band edges", "program": "VASP 6.6.1, with our DFT code for the band edges and the permittivity, and pydefect 0.10.1 for the correction", "known_error": "This sort of defect wasn't checked systematically, but donors' levels deeper than 0.1 eV were 0.4 eV from measured ones on average, and anion vacancies' 0.6 eV, and localised holes were up to 0.8 eV too deep; formation energies were 0.5 eV off for Schottky and Frenkel pairs, nearly all in halides, and a like calculation of neutral oxygen vacancies was 0.8 eV off."}, "notes": ["Charges from +3 to −1 were calculated, in a supercell of 80 atoms whose images lie 9.6 Å apart. There, at one mean-value k-point, away from Γ, VASP relaxed 14 defect structures with PBEsol, and then, with r²SCAN, the best at each charge that the defect held. A relaxation stops, often at its first step in the second functional, once it is predicted to gain under 4 meV more in the first or 8 meV in the second, and that gain is counted. One that runs out of steps may have up to 50 meV left. The size correction (after Kumagai and Oba) uses a static permittivity of 10 to 36 by axis.", "The remaining notes are on the crystal's structure and ground state.", "The gap in r²SCAN is typically 20 to 30% too narrow, by our tests."], "caution": "Some of these results are doubtful; see the notes after them.", "structure": {"cell": {"a": 3.65, "b": 9.767, "c": 9.594}, "sites": [["Ga", "8f", 0, 0.133, 0.0678], ["Ge", "4c", 0, 0.8149, 0.25], ["O", "4c", 0, 0.2566, 0.25], ["O", "8f", 0, 0.0549, 0.6157], ["O", "8f", 0, 0.3112, 0.589]], "relaxed_in": "r²SCAN", "starting_structure": "a calculated one from the Alexandria database"}, "values": {"host_band_gap_eV": 4.55, "stable_charges": [2, 1, 0, -1], "transition_levels": [{"charges": "+2/+1", "above_valence_band_eV": 0.81, "below_conduction_band_eV": 3.74}, {"charges": "+1/0", "above_valence_band_eV": null, "below_conduction_band_eV": null}, {"charges": "0/-1", "above_valence_band_eV": 1.37, "below_conduction_band_eV": 3.18, "kind": "hole localised at the defect"}], "formation_energy_with_fermi_level_at_valence_band_top_eV": {"+2": -0.1, "+1": 0.7, "0": 1.68, "-1": 3.05}, "formation_energy_with_fermi_level_in_mid_gap_eV": 0.78, "growth_for_these_energies": {"favours_the_defect": "most", "chemical_potentials_from_elements_at_0_K_eV": {"Ga": -3.57, "Ge": -3.25}, "in_equilibrium_with": ["the phases into which the crystal would decompose, in its place", "O₂ gas at 1000 K and 1 bar", "solid Ga₂O₃ from the Materials Project", "solid GeO₂ from the Materials Project"]}, "opposite_growth": {"chemical_potentials_from_elements_at_0_K_eV": {"Ga": -1.13, "Ge": 0.0}, "in_equilibrium_with": ["the phases into which the crystal would decompose, in its place", "elemental Ge", "solid Ga₂O₃ from the Materials Project", "solid GeO₂ from the Materials Project"], "adds_to_formation_energy_eV": 0.81}, "unpaired_electrons": {"+2": 1, "+1": 0, "0": 1, "-1": 0}, "capture_of_a_carrier": {"charge_before": 0, "captures": "electron", "zero_phonon_line_eV": 3.18, "relaxation_energy_eV": 1.32, "mean_phonon_energy_meV": 55, "huang_rhys_factor": 23.9, "classical_barrier_to_nonradiative_capture_eV": 0.65, "emission_peak_if_radiative_eV": 1.85, "emission_width_at_300_K_eV": 0.72}}, "ground_state": {"method": "r²SCAN", "program": "our DFT code", "energy_above_hull_meV_per_atom": 56, "magnetic_order": "none"}, "notes_on_the_results": {"notes": ["Aligned by the mean electrostatic potential, HSE06's valence-band top lies 0.78 eV below r²SCAN's, and its conduction-band bottom 0.33 eV above r²SCAN's, whose gap is 3.44 eV with the supercell's settings. Unless it is said below, a deep level stays put while those edges move, so its depth changes by that edge's shift.", "The level (+1/0) isn't settled, since if the localised hole comes out too deep, it comes out too near the valence band. The crossing (+1/−1) doesn't depend on that, and lies 1.17 eV above the valence-band top. At the level (0/−1) the hole is localised on a single O (one with 3 Ga neighbours). Its energy is taken from the orbital that it empties, in the distorted cell with that orbital filled, since r²SCAN would spread it out, and moves with the valence-band top from r²SCAN to HSE06.", "At a charge of −1, it has 6 O at 1.86 to 2.06 Å, where Ge had 6 O at 1.81 to 1.98 Å. At a charge of +1, it has 6 O at 1.92 to 1.96 Å, where Ge had 6 O at 1.81 to 1.98 Å, and two O have formed a bond of 1.52 Å. At a charge of +2, with one unpaired electron and 86% of the atoms' spin on two O, it has 6 O at 1.88 to 2.11 Å, where Ge had 6 O at 1.81 to 1.98 Å, and lies 0.3 Å off the site, and 2 O atoms have moved 0.7 Å off their sites, and two O have formed a bond of 1.36 Å. At a charge of 0 the defect has the localised hole. 85% of its orbital is on one O. The O's 3 bonds to Ga, of 1.84 to 1.89 Å, lengthen by between 0.12 and 0.15 Å.", "These energies put the crystal 56 meV per atom above its competing phases of other formulas, so it is taken as level with them, which narrows the chemical potentials' range or fixes them.", "At a charge of 0 the defect can capture an electron from the conduction-band bottom, which frees 3.18 eV. The atoms then move, by 2.2 amu^½ Å in mass-weighted distance, and give 1.32 eV to phonons, so the emission peaks at 1.85 eV. Of that relaxation, 0.43 eV is the correction for the cell's size, mostly for the ions' polarisation beyond it. The motion and its forces are only those within the cell. By the forces that set off that motion, the phonons' mean energy is 55 meV, and so the Huang–Rhys factor is 24. That makes the band 0.64 eV wide at half its height in the cold, and 0.72 eV at 300 K. The two states' parabolas cross 0.65 eV up, which is the classical barrier to capture without light. Any error in HSE06's gap passes into these energies. Stiff modes rule the phonons' mean energy, so the Huang–Rhys factor is a lower bound. In our tests in GaN, this method's emission peaks were 0.15 to 0.9 eV too low.", "By this method a hole also traps itself in the perfect crystal, by 0.74 eV, so no more than the rest of its depth binds it to the defect.", "These numbers aren't settled, and are only for information. Counted from the valence-band top, the runs put the level (+1/0) at 0.98 eV.", "O₂ is taken as no richer than at 1000 K and 1 bar, and all else is at 0 K. With the Fermi level less than 0.05 eV above the valence-band top, or less than 1.49 eV below the conduction-band bottom, its energy is below zero, so it would form until it had pushed the Fermi level back. No growth is in equilibrium with so unstable a crystal. Its own atoms' chemical potentials are on average 0.06 eV higher than those that are used, and one element's may be many times that, which would shift the formation energies, but not the levels.", "By this method, the last hole at a charge of +2 is bound hardly more deeply, if at all, than one that traps itself in the perfect crystal, which gains 0.74 eV with its self-interaction avoided. So it may belong or pass to the host, and that charge may not be stable. The charges +1 and 0 are stable by 0.20 eV at most, which is within this method's error, so they may not all be stable. This Ga has no valence electron left to give once the defect's charge is −1, so at +1 the further holes are on the host's atoms. Only the nearest neighbours are listed, so longer bonds may be left out. HSE06 often makes so wide a gap too narrow, by a few tenths of an eV or, in the widest, by over 2 eV, so levels may lie further from one edge or both than is given, and one just inside the true gap may be missed. The edges' error also passes into the formation energies of charged states, and of those with a shallow or localised carrier."]}, "run_times": {"this_property": ["Our DFT code, r²SCAN single point (16 atoms, 81 k-points): 7 s on 4 vCPUs (AMD EPYC).", "Our DFT code, HSE06 single point with band energies (16 atoms, 30 k-points, bands at 3 k-points): 43 s on 16 vCPUs (AMD EPYC).", "Our DFT code, r²SCAN single point with band energies (16 atoms, 108 k-points, bands at 4 k-points): 9 s on 4 vCPUs (AMD EPYC).", "Our DFT code, r²SCAN DFPT Γ-point phonons, permittivity and Born charges with their ground state (16 atoms, 81 k-points, further k-points of its own for the field's response): 37 s on 16 vCPUs (AMD EPYC).", "pydefect, finite-size charge corrections, 21 runs: 3 to 4 s each on 4 vCPUs (AMD EPYC), summing to 73 s.", "Its runs, timed or not, include those on the perfect crystal, and any on an element, but not those behind its hull of competing phases."]}}